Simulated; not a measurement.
{"formula": "SiC", "space_group": "R3m", "property": "Seebeck coefficient against doping and temperature", "of": {"carriers": "electrons"}, "method": {"name": "Boltzmann equation at a constant relaxation time, on r²SCAN's bands with spin–orbit coupling", "program": "Our DFT code and BoltzTraP2 26.3.1", "known_error": "In our only tests with gaps over 1 eV in r²SCAN, on three oxides and TiCoSb, whose gaps reach 2.2 eV, it fell short of all 14 measured coefficients, typically by a third. Our checks add no k-points between the lines that a note describes, so a value can occasionally be off by several times what they show, above all where many bands cross near an edge, as in a supercell."}, "notes": ["Each mass is that of one parabolic band with as many electrons and the same conductivity or Seebeck coefficient.", "The values without an axis are for grains of all orientations side by side.", "While one sign of carrier conducts, the coefficient depends on how the relaxation time changes with energy, and not on its length. The second set of values has scattering in proportion to the density of states, which in doped crystals missed measurements by more, nearly always falling short, and sometimes had the wrong sign.", "The highest power factor is sought among the dopings of 10¹⁷ to 10²¹ per cm³ that give the coefficient the carriers' own sign, and leave the Fermi level within 0.5 eV of the gap.", "Doping only moves the Fermi level in the static crystal's bands, which is crude at 10²¹ per cm³. Phonon drag and polarons are left out, and whether the crystal can be so doped or so heated isn't calculated.", "The remaining notes are on the crystal's structure and ground state.", "The gap in r²SCAN is typically 20 to 30% too narrow, by our tests."], "caution": "The crystal's structure or ground state is in some doubt; see the notes after the results.", "structure": {"cell": {"a": 3.078, "c": 37.775}, "sites": [["Si", "3a", 0, 0, 0], ["Si", "3a", 0, 0, 0.1334], ["Si", "3a", 0, 0, 0.2668], ["Si", "3a", 0, 0, 0.5334], ["Si", "3a", 0, 0, 0.7334], ["C", "3a", 0, 0, 0.05], ["C", "3a", 0, 0, 0.1833], ["C", "3a", 0, 0, 0.3167], ["C", "3a", 0, 0, 0.5835], ["C", "3a", 0, 0, 0.7835]], "relaxed_in": "r²SCAN", "starting_structure": "a calculated one from the Materials Project"}, "values": {"net_doping_per_cm3": [1e+18, 1e+19, 1e+20, 1e+21], "seebeck_coefficient_microvolt_per_K": {"300 K": [-467, -273, -106, -24], "600 K": [-560, -363, -177, -51], "900 K": [-615, -417, -226, -79]}, "seebeck_coefficient_with_scattering_by_density_of_states_microvolt_per_K": {"300 K": [-420, -227, -70, -20], "600 K": [-506, -310, -129, -31], "900 K": [null, null, -174, -42]}, "seebeck_coefficient_by_axis_microvolt_per_K": {"a": {"300 K": [-469, -275, -109, -27], "600 K": [-566, -369, -184, -56], "900 K": [-624, -426, -236, -85]}, "c": {"300 K": [-461, -266, -97, -1], "600 K": [-540, -343, -153, -9], "900 K": [-580, -382, -187, -25]}}, "conductivity_over_relaxation_time_1e18_per_ohm_m_s": {"300 K": [0.078, 0.77, 7.4, 55], "600 K": [0.073, 0.73, 7.0, 55], "900 K": [0.068, 0.68, 6.6, 54]}, "conductivity_over_relaxation_time_by_axis_1e18_per_ohm_m_s": {"a": {"300 K": [0.086, 0.86, 8.4, 74], "600 K": [0.083, 0.83, 8.2, 74], "900 K": [0.081, 0.81, 8.0, 73]}, "c": {"300 K": [0.061, 0.6, 5.4, 18], "600 K": [0.052, 0.51, 4.7, 17], "900 K": [0.043, 0.42, 3.9, 17]}}, "fermi_level_above_the_conduction_band_bottom_eV": {"300 K": [-0.07, -0.01, 0.09, 0.37], "600 K": [-0.21, -0.08, 0.06, 0.37], "900 K": [-0.36, -0.18, 0.02, 0.36]}, "conductivity_mass_in_electron_masses": {"300 K": [0.36, 0.37, 0.38, 0.51], "600 K": [0.39, 0.39, 0.4, 0.51], "900 K": [0.41, 0.41, 0.43, 0.52]}, "seebeck_mass_in_electron_masses": {"300 K": [0.82, 0.82, 0.83, 0.81], "600 K": [0.84, 0.84, 0.85, 0.86], "900 K": [0.85, 0.85, 0.86, 0.92]}, "highest_power_factor_over_relaxation_time_1e10_W_per_m_K2_s": {"300 K": 8.5, "600 K": 23, "900 K": 40}, "doping_at_that_power_factor_per_cm3": {"300 K": 7e+19, "600 K": 2e+20, "900 K": 3e+20}, "seebeck_coefficient_at_that_power_factor_microvolt_per_K": {"300 K": -131, "600 K": -138, "900 K": -145}, "gap_of_these_bands_eV": 2.32}, "ground_state": {"method": "r²SCAN", "program": "our DFT code", "energy_above_hull_meV_per_atom": 0, "magnetic_order": "none"}, "notes_on_the_results": {"notes": ["The bands have a gap of 2.32 eV, against a gap of 2.32 eV without spin–orbit coupling.", "The sums count the calculated bands' states within 1.2 eV of the band edges, with BoltzTraP2's limit on the Fermi function's argument (fd._FD_XMAX) set to 60. For the second set, our script finds the mean squared velocity at each energy in bins of 0.005 meV, on up to eight randomly shifted k-meshes.", "BoltzTraP2 interpolated the bands from 1,501 k-points that symmetry leaves distinct, and misses further points near the edges by about 1 meV. The crystal's lattice planes lie up to 12.6 Å apart, so each k-point near a band edge was put on a line of 16 across the zone, at right angles to those planes. As a check, the sums were repeated with lines of half as many, and with a Fourier series that is smoother from one line to the next, each time with other random shifts. That changes the given tables of Seebeck coefficients and conductivities by 2% or less, with a coefficient's size taken as at least 86 μV/K and at most 500. Any that it changes by over 5%, or doesn't give, is null, as is an axis's coefficient wherever its conductivity is. So is any mass or power factor that rests on one, or itself changes by over 10%, or whose best doping isn't settled.", "The remaining notes are on the crystal's structure and ground state.", "Another structure of this formula is level with the crystal within the error of its estimate. The estimate rests on a stored DFT result in VASP's r²SCAN, shifted by a fit to the scale of our DFT code's r²SCAN. Only the shift depends on a structure that a learned potential relaxed."]}, "run_times": {"this_property": ["Our DFT code, r²SCAN+SOC single point with band energies, 3 runs (10 atoms, 121 k-points): from 7 s (bands at 40 k-points) to 22 s (bands at 128 k-points) on 16 vCPUs (AMD EPYC), summing to 39 s.", "Our DFT code, r²SCAN+SOC single point with band energies, 6 runs (10 atoms, 121 k-points): from 72 s to 2.1 min (both of those: bands at 209 k-points) on 4 vCPUs (Intel Xeon), summing to 11 min.", "BoltzTraP2, band interpolation and Boltzmann transport, 3 runs (10 atoms, 26 bands): from 63 s (773 irreducible k-points) to 1.8 min (1,501 irreducible k-points) on 4 vCPUs (AMD EPYC), summing to 4.3 min.", "Together these used 70 vCPU-minutes."]}}